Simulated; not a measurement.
{"formula": "LaRu2Al2B", "space_group": "P4/mmm", "property": "surface energy and work function", "of": {"face": "(1 0 0)", "terminations": ["LaRuB, with RuAl2 at 2.11 Å beneath it as cut", "RuAl2, with LaRuB at 2.11 Å beneath it as cut"]}, "method": {"name": "r²SCAN on a slab", "program": "dft", "known_error": "In our r²SCAN tests, work functions were 0.2 eV too low on average and up to 0.7 (37 faces of 16 crystals), and five elements' mean surface energies within 21% of measurement; compounds' are untested."}, "notes": ["The surface stress is rough: in our test on one face of a metal, it went from 0.8 to 1.9 N/m with the mesh and the thickness.", "The slab's two sides differ, so its energy and stress are their means, and any pair of numbers is in the order of the terminations.", "The slab is bare and stoichiometric. A learned potential (PET-OMat) chose its cut and starting positions, from which r²SCAN relaxed it, with its middle held. A reconstruction may have been missed, and no other thickness was tried."], "values": {"mean_surface_energy_J_per_m2": 2.02, "work_function_eV": [3.56, 4.52], "mean_tensile_surface_stress_averaged_over_directions_N_per_m": 2.2, "outer_atoms_move_out_from_slab_middle_A": [{"La": 0.0, "Ru": -0.1, "B": 0.06}, {"Ru": -0.15, "Al": 0.08}]}, "structure": {"cell": {"a": 4.213, "c": 5.68}, "sites": [["La", "1a", 0, 0, 0], ["Ru", "2e", 0, 0.5, 0.5], ["Al", "2h", 0.5, 0.5, 0.2498], ["B", "1b", 0, 0, 0.5]], "relaxed_in": "r²SCAN", "starting_structure": "a measured one from the Crystallography Open Database", "slab": {"atoms": 24, "thickness_A": 16.9, "surface_cell": {"a": 4.21, "b": 5.68, "gamma": 90.0}}}, "ground_state": {"method": "r²SCAN", "program": "dft", "energy_above_hull_meV_per_atom": 0, "magnetic_order": "none"}, "notes_on_the_results": {"notes": ["The cut breaks 16.7 La–Al (3.30 Å), 8.4 La–Ru (3.54 Å), 8.4 Ru–Al (2.54 Å), 8.4 Ru–Ru (2.98 Å) and 4.2 Ru–B (2.11 Å) bonds per nm², besides 16.7 Al–B (3.30 Å) contacts, for the two new faces together."]}, "run_times": {"this_property": ["The learned potential PET-OMat, first guess at the structure, which DFT may not use (6 atoms): 9 s on 4 vCPUs (AMD EPYC).", "The learned potential PET-OMat, screening and relaxations of candidate slabs, 3 runs (at most 112 atoms): from 39 s (1 face) to 2.8 min (12 faces) on 16 vCPUs (AMD EPYC), summing to 4.2 min.", "r²SCAN relaxation in a fixed cell, 5 runs (cell with vacuum): from 15 s (18 atoms, 81 k-points, 4 steps) to 1.7 min (60 atoms, 27 k-points, 6 steps) on 16 vCPUs (AMD EPYC), summing to 4.4 min.", "r²SCAN single point, 7 runs: from 14 s (18 atoms, 169 k-points, cell with vacuum) to 78 s (60 atoms, 52 k-points, cell with vacuum) on 16 vCPUs (AMD EPYC), summing to 4.5 min.", "r²SCAN single point, 3 runs (6 atoms): from 18 s (2,028 k-points) to 40 s (2,080 k-points) on 4 vCPUs (AMD EPYC), summing to 85 s.", "Together these used 3.6 vCPU-hours.", "These runs were for 5 cuts of its faces together."]}}